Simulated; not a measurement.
{"material": "amorphous Hf₆₅Al₂₈Zr₇ oxide", "family": "amorphous high-κ oxides", "design": {"base": "Hf", "second": "Zr", "second_percent": 7, "third": "Al", "third_percent": 28, "fourth": null, "fourth_percent": 0, "nitrogen": 0}, "nominal_atomic_percent": {"Al": 9.79, "Hf": 22.73, "O": 65.03, "Zr": 2.45}, "method": "One cell of this glass, which learned potentials quenched from the melt and DFT then relaxed. One cell's values scatter about the glass's. Springs kept the hot anions from pairing. So fast a quench leaves more disorder than a real glass has, and the composition may really crystallise or unmix. VASP then calculated the cells in r²SCAN+rVV10 at one k-point, without spin. A cell counts as relaxed if no force is over 0.15 eV/Å. A learned potential proposes how the ions follow a strain or a field, and directions in which it slides are pinned. That can leave one cell's modulus a fifth too high. The moduli are Voigt's averages, an upper bound. Neighbours are counted within 1.32 times the cation's usual distance to its three nearest anions, and their means are over the cations. The mean bond length averages each kind of bond's median. The formation energy is from the elements' crystals and molecules, whose runs had their own cutoff and k-meshes, with no correction. The electrons' responses are plain r²SCAN's. The spectrum is of independent electrons on a finer mesh, with the empty bands raised by HSE06's shift. Tauc's line is fitted where α is 30,000 to 200,000 per cm, and no gap is given where it ends well below the cells' lowest transitions. The index is at 633 nm, from ε∞ in a finite field, with that spectrum's dispersion.", "check_against_measurements": {"summary": "Against measurements on dense films and bulk glasses of oxides and oxynitrides, this method's mean error, and its root-mean-square error in a change, were: density 1% low and 5% (45 cases); Young's modulus 18% low and 21% (29 cases); index 1% high and 3% (34 cases); dielectric constant κ 3% low and 37% (76 cases); Tauc gap 13% low and 23% (31 cases, and 1 with no value). Over amorphous materials of all sorts, they were 1% high and 2% for 50 bond lengths, and 1% high and 13% for 53 coordination numbers. No formation energy or thermal conductivity was compared.", "properties": {"density": {"bar": "met", "least_change_taken_as_resolved": "12%"}, "Young's modulus": {"bar": "missed, with an error in a change of 21% (23% among films), against a bar of 11% and 64% for predicting no change", "least_change_taken_as_resolved": "26%"}, "refractive index": {"bar": "missed, with an error in a change of 4.1% among films, against a bar of 3.5% and 19% for predicting no change", "least_change_taken_as_resolved": "7%"}, "dielectric constant κ": {"bar": "missed, with an error in a change of 37% (45% among films), against a bar of 15% and 90% for predicting no change", "least_change_taken_as_resolved": "57%"}, "Tauc gap": {"bar": "missed, with an error in a change of 23%, against a bar of 9% and 39% for predicting no change", "least_change_taken_as_resolved": "26%"}, "mean bond length": {"bar": "missed, with an error in a change of 2.7% among films, against a bar of 2% and 22% for predicting no change", "least_change_taken_as_resolved": "4%"}, "mean coordination number": {"bar": "missed, with an error in a change of 13% (15% among films), against a bar of 10% and 69% for predicting no change", "least_change_taken_as_resolved": "17%"}}}, "atoms_in_the_cell": {"Al": 10, "Hf": 23, "O": 67, "Zr": 3}, "density_g_per_cm3": 7.758, "youngs_modulus_gpa": 157.814, "mean_coordination": 5.889, "mean_bond_length_angstrom": 2.045, "formation_energy_ev_per_atom": -3.585, "static_dielectric_constant": 19.069, "refractive_index": 2.014, "tauc_gap_ev": 5.487, "bulk_modulus_gpa": 147.984, "shear_modulus_gpa": 59.676, "electronic_dielectric_constant": 3.95, "hse06_gap_between_levels_at_gamma_ev": 5.019, "failures": [], "structure_from_the_learned_potential": {"cubic_cell_side_angstrom": 10.716, "positions_angstrom": {"Al": [[8.23, 2.237, 10.657], [3.847, 9.362, 8.83], [0.54, 9.053, 6.949], [8.741, 8.78, 6.169], [5.226, 1.175, 7.754], [4.98, 0.995, 10.469], [0.979, 10.02, 10.404], [5.916, 4.62, 10.619], [6.146, 7.424, 5.75], [9.183, 4.802, 8.481]], "Hf": [[9.603, 7.875, 9.717], [9.449, 7.383, 3.193], [10.159, 10.667, 2.153], [6.407, 9.389, 3.332], [3.488, 9.718, 5.276], [1.694, 6.33, 10.329], [0.529, 2.899, 0.151], [7.148, 1.192, 5.183], [3.71, 3.828, 8.795], [5.923, 2.223, 2.402], [6.315, 5.906, 2.873], [7.722, 10.109, 0.265], [0.119, 5.784, 5.652], [6.11, 4.582, 6.653], [3.668, 2.515, 5.518], [3.004, 6.698, 6.797], [2.941, 0.554, 2.274], [1.703, 1.236, 8.195], [8.696, 5.422, 0.662], [3.251, 3.715, 1.73], [4.307, 8.461, 1.154], [0.339, 0.897, 5.398], [8.709, 1.963, 7.778]], "O": [[7.592, 8.58, 9.688], [1.365, 10.29, 1.404], [3.073, 4.835, 3.293], [6.914, 1.17, 7.206], [2.314, 10.197, 9.154], [4.619, 8.014, 9.78], [5.427, 4.163, 2.309], [2.565, 7.254, 1.247], [8.218, 6.137, 9.231], [5.797, 5.076, 8.857], [3.909, 10.361, 0.516], [1.873, 3.102, 9.214], [9.396, 7.281, 5.3], [10.155, 4.176, 4.658], [3.581, 1.966, 7.682], [4.737, 7.104, 2.674], [8.182, 10.197, 2.243], [6.601, 1.142, 0.686], [4.266, 1.955, 1.101], [9.732, 8.732, 7.877], [10.444, 5.876, 9.986], [10.425, 1.42, 3.523], [7.9, 3.902, 7.474], [1.142, 7.437, 6.94], [8.176, 0.925, 9.474], [5.985, 0.635, 3.577], [4.602, 0.659, 5.964], [10.065, 4.128, 1.371], [4.081, 9.649, 2.968], [5.264, 2.4, 9.287], [0.904, 8.226, 9.99], [3.886, 2.24, 3.474], [5.099, 10.613, 8.965], [4.179, 4.431, 0.016], [6.346, 5.767, 5.002], [2.09, 5.517, 5.496], [1.745, 2.281, 5.949], [10.567, 1.266, 7.492], [5.352, 8.756, 4.996], [6.213, 9.067, 1.263], [10.41, 5.016, 7.354], [9.468, 1.747, 1.103], [7.387, 7.632, 3.479], [10.206, 9.789, 5.726], [5.192, 6.617, 7.037], [0.657, 1.049, 9.985], [0.474, 6.399, 3.454], [10.405, 9.035, 3.161], [8.32, 5.308, 2.693], [2.883, 7.828, 4.898], [7.329, 3.668, 0.387], [2.142, 0.187, 4.166], [7.672, 9.926, 5.086], [2.775, 5.82, 8.705], [1.737, 10.373, 6.642], [9.196, 7.3, 1.085], [8.987, 1.709, 5.717], [1.748, 2.264, 1.649], [5.831, 2.947, 5.562], [6.58, 6.082, 0.685], [1.73, 4.623, 0.667], [3.674, 8.723, 7.208], [7.612, 2.571, 3.477], [7.311, 7.902, 6.989], [9.784, 9.748, 0.109], [4.063, 4.268, 6.793], [9.402, 3.277, 9.497]], "Zr": [[9.458, 3.285, 3.146], [2.461, 6.642, 3.34], [6.36, 7.174, 8.816]]}}, "structure_relaxed_by_dft": {"cubic_cell_side_angstrom": 10.698, "positions_angstrom": {"Al": [[8.204, 2.23, 10.645], [3.844, 9.351, 8.815], [0.549, 9.036, 6.939], [8.734, 8.767, 6.16], [5.223, 1.182, 7.742], [4.967, 0.998, 10.451], [0.97, 10.006, 10.373], [5.898, 4.614, 10.602], [6.151, 7.411, 5.726], [9.19, 4.803, 8.475]], "Hf": [[9.583, 7.86, 9.704], [9.432, 7.361, 3.182], [10.138, 10.639, 2.145], [6.388, 9.366, 3.315], [3.485, 9.71, 5.269], [1.691, 6.317, 10.313], [0.525, 2.893, 0.146], [7.141, 1.183, 5.174], [3.702, 3.833, 8.776], [5.891, 2.209, 2.415], [6.3, 5.895, 2.861], [7.703, 10.093, 0.253], [0.131, 5.776, 5.646], [6.108, 4.579, 6.641], [3.656, 2.528, 5.513], [3.014, 6.687, 6.785], [2.919, 0.557, 2.263], [1.699, 1.245, 8.169], [8.679, 5.404, 0.656], [3.239, 3.708, 1.73], [4.285, 8.45, 1.153], [0.336, 0.896, 5.389], [8.702, 1.97, 7.766]], "O": [[7.575, 8.565, 9.663], [1.358, 10.271, 1.392], [3.103, 4.829, 3.298], [6.907, 1.189, 7.197], [2.314, 10.183, 9.134], [4.599, 8.001, 9.765], [5.421, 4.156, 2.288], [2.562, 7.232, 1.242], [8.204, 6.13, 9.218], [5.779, 5.066, 8.839], [3.9, 10.35, 0.51], [1.872, 3.097, 9.204], [9.379, 7.257, 5.294], [10.14, 4.17, 4.651], [3.586, 1.976, 7.665], [4.735, 7.118, 2.685], [8.16, 10.175, 2.235], [6.582, 1.144, 0.694], [4.245, 1.954, 1.095], [9.721, 8.72, 7.862], [10.423, 5.857, 9.961], [10.394, 1.404, 3.519], [7.897, 3.917, 7.458], [1.144, 7.415, 6.932], [8.159, 0.923, 9.461], [5.964, 0.618, 3.588], [4.598, 0.661, 5.963], [10.05, 4.12, 1.372], [4.056, 9.633, 2.96], [5.256, 2.407, 9.281], [0.906, 8.21, 9.968], [3.888, 2.236, 3.457], [5.102, 10.598, 8.954], [4.163, 4.431, 0.018], [6.329, 5.747, 4.983], [2.105, 5.506, 5.472], [1.736, 2.271, 5.99], [10.538, 1.229, 7.486], [5.342, 8.735, 4.986], [6.195, 9.043, 1.252], [10.425, 4.974, 7.346], [9.442, 1.742, 1.104], [7.376, 7.614, 3.49], [10.204, 9.769, 5.709], [5.19, 6.605, 7.014], [0.65, 1.047, 9.962], [0.475, 6.381, 3.452], [10.396, 9.015, 3.161], [8.297, 5.3, 2.684], [2.869, 7.826, 4.9], [7.321, 3.675, 0.367], [2.134, 0.209, 4.16], [7.668, 9.904, 5.087], [2.777, 5.816, 8.693], [1.752, 10.351, 6.627], [9.178, 7.292, 1.081], [8.979, 1.719, 5.704], [1.728, 2.259, 1.659], [5.809, 2.935, 5.56], [6.558, 6.081, 0.678], [1.719, 4.612, 0.665], [3.685, 8.706, 7.197], [7.585, 2.558, 3.476], [7.31, 7.879, 6.977], [9.765, 9.731, 0.1], [4.051, 4.279, 6.776], [9.391, 3.269, 9.484]], "Zr": [[9.439, 3.266, 3.143], [2.462, 6.63, 3.348], [6.345, 7.164, 8.799]]}}, "run_times": ["melt and quench on the learned potential PET-MAD-S 1.6 (with VASP's single points, to correct its pressure), 6 runs (100 to 103 atoms): 4,215 to 7,000 s each on 4 vCPUs (AMD EPYC, Intel Xeon).", "r²SCAN+rVV10 relaxation in VASP, 6 runs (100 to 103 atoms): 258 to 512 s each on 16 vCPUs (AMD EPYC, Intel Xeon).", "r²SCAN response to a field in VASP, 4 runs (100 to 103 atoms): 1,171 to 2,415 s each on 16 vCPUs (AMD EPYC).", "r²SCAN+rVV10 force constants in VASP, 4 runs (100 to 103 atoms): 611 to 1,285 s each on 16 vCPUs (AMD EPYC, Intel Xeon).", "r²SCAN+rVV10 elastic constants in VASP, 6 runs (100 to 103 atoms): 787 to 1,436 s each on 16 vCPUs (AMD EPYC, Intel Xeon).", "HSE06 levels in VASP, 4 runs (100 to 103 atoms): 172 to 316 s each on 16 vCPUs (AMD EPYC, Intel Xeon).", "r²SCAN optical spectrum in VASP, 4 runs (100 to 103 atoms): 576 to 942 s each on 16 vCPUs (AMD EPYC, Intel Xeon)."]}